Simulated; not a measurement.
{"formula": "Ag2HgI4", "space_group": "I-4", "property": "band gap", "method": {"name": "HSE06, without phonons or spin–orbit coupling, but for the values that name the coupling", "program": "dft", "known_error": "In our tests on 80 compounds of Cu or Ag, HSE06 missed the measured gap by 0.35 eV on average, and was usually too narrow."}, "notes": ["The change that spin–orbit coupling makes to the gap is from HSE06 made self-consistent with it."], "values": {"band_gap_eV": 2.2, "gap_type": "direct", "valence_top_at": "Γ", "conduction_bottom_at": "Γ", "least_direct_gap_eV": 2.2, "band_gap_with_spin_orbit_eV": 1.9, "least_direct_gap_with_spin_orbit_eV": 1.9}, "measured": ["Measured on Ag2HgI4 (I-4): band gap 2.45 eV (nanostructure, diffuse reflectance)."], "structure": {"cell": {"a": 6.344, "c": 12.636}, "sites": [["Ag", "2a", 0, 0, 0], ["Ag", "2c", 0, 0.5, 0.25], ["Hg", "2b", 0, 0, 0.5], ["I", "8g", 0.23, 0.2703, 0.635]], "relaxed_in": "r²SCAN+rVV10", "starting_structure": "a measured one from the Crystallography Open Database"}, "ground_state": {"method": "r²SCAN+rVV10", "program": "dft", "energy_above_hull_meV_per_atom": 5, "band_gap_eV": 1.54, "band_gap_with_spin_orbit_eV": 1.3, "magnetic_order": "none"}, "run_times": {"this_property": ["HSE06 single point with band energies (7 atoms, 4×4×4 k-mesh, bands at 2 k-points): 48 s on 16 vCPUs (AMD EPYC).", "HSE06 single point (7 atoms, 16 k-points): 11 s on 16 vCPUs (AMD EPYC).", "HSE06+SOC single point (7 atoms, 16 k-points): 44 s on 16 vCPUs (AMD EPYC).", "Together these used 27 vCPU-minutes."]}}